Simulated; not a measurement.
{"formula": "AgCuCdSiSe4", "space_group": "I-4", "property": "point defect", "of": {"defect": "Cd on Ag's site"}, "method": {"name": "r²SCAN supercell at one k-point, searched from several starting structures in PBEsol, corrected for its size, and set against HSE06's band edges", "program": "VASP 6.6.1, with our DFT code for the band edges and the permittivity, and pydefect 0.10.1 for the correction"}, "notes": ["Charges from +1 to −1 were calculated, in a supercell of 48 atoms whose images lie 10.8 Å apart. There, at one mean-value k-point, away from Γ, VASP relaxed ten defect structures with PBEsol, and then, with r²SCAN, the best at each charge that the defect held. A relaxation stops, often at its first step in the second functional, once it is predicted to gain under 4 meV more in the first or 8 meV in the second, and that gain is counted. One that runs out of steps may have up to 50 meV left. The size correction (after Kumagai and Oba) uses a static permittivity of 10.1 to 11.6 by axis.", "Only the nearest neighbours are listed, so longer bonds may be left out.", "The remaining notes are on the crystal's structure and ground state.", "r²SCAN puts Cu's and Ag's filled d levels too high, so such a compound's gap is typically 0.6 to 1.1 eV too narrow, and can close."], "caution": "Some of these results are doubtful; see the notes after them.", "structure": {"cell": {"a": 5.832, "c": 11.269}, "sites": [["Ag", "2a", 0, 0, 0], ["Cu", "2b", 0, 0, 0.5], ["Cd", "2c", 0, 0.5, 0.25], ["Si", "2d", 0, 0.5, 0.75], ["Se", "8g", 0.2054, 0.2622, 0.6265]], "relaxed_in": "r²SCAN", "starting_structure": "a calculated one from the Open Quantum Materials Database"}, "values": {"host_band_gap_eV": 1.37, "stable_charges": [1, 0], "transition_levels": [{"charges": "+1/0", "above_valence_band_eV": 1.36, "below_conduction_band_eV": 0.01, "kind": "shallow donor"}], "formation_energy_with_fermi_level_at_valence_band_top_eV": {"+1": -0.4, "0": 0.96}, "formation_energy_with_fermi_level_in_mid_gap_eV": 0.29, "growth_for_these_energies": {"favours_the_defect": "most", "chemical_potentials_from_elements_at_0_K_eV": {"Cd": -1.0, "Ag": 0.0}, "in_equilibrium_with": ["the phases into which the crystal would decompose, in its place", "elemental Ag", "solid Ag₈SiSe₆ from Alexandria", "solid Cd₄SiSe₆ from the Materials Project"]}}, "ground_state": {"method": "r²SCAN", "program": "our DFT code", "energy_above_hull_meV_per_atom": 12, "magnetic_order": "none"}, "notes_on_the_results": {"notes": ["Aligned by the mean electrostatic potential, HSE06's valence-band top lies 0.55 eV below r²SCAN's, and its conduction-band bottom 0.17 eV above r²SCAN's, whose gap is 0.66 eV with the supercell's settings. Unless it is said below, a deep level stays put while those edges move, so its depth changes by that edge's shift.", "The level (+1/0) is shallow: no deeper state of its electron was found by a search that began in PBEsol, and a hydrogen-like model with a calculated band mass of 0.13 free-electron masses binds it by roughly 0.014 eV.", "At a charge of +1, it has 4 Se at 2.64 Å, where Ag had 4 Se at 2.63 Å.", "These energies put the crystal 12 meV per atom above its competing phases of other formulas, which is within the functional's error, so it is taken as level with them, which narrows the chemical potentials' range or fixes them.", "At a charge of −1 the extra electrons spread widely from each of the search's usual starting structures that settled in PBEsol, whose conduction band lies too low. So three distorted starting structures were relaxed again at a k-point where that band lies 0.46 eV higher. The lowest structure that kept those electrons localised was relaxed in r²SCAN at the usual k-point, and kept them there too.", "With the Fermi level at the valence-band top, the formation energy is 3.68 eV at a charge of −1. By these runs that charge is never stable, and in a larger cell the defect may not keep it.", "With the Fermi level less than 0.40 eV above the valence-band top its energy is below zero, so it would form until it had pushed the Fermi level back."], "on_the_method": {"known_error": "This sort of defect wasn't checked systematically, but donors' levels deeper than 0.1 eV were 0.4 eV from measured ones on average, and anion vacancies' 0.6 eV; formation energies were 0.5 eV off for Schottky and Frenkel pairs, nearly all in halides, and a like calculation of neutral oxygen vacancies was 0.8 eV off."}}, "run_times": {"this_property": ["Our DFT code, r²SCAN single point (8 atoms, 4×4×4 k-mesh): 8 s on 4 vCPUs (AMD EPYC).", "Our DFT code, HSE06 single point with band energies (8 atoms, 75 k-points, bands at 1 k-point): 58 s on 16 vCPUs (AMD EPYC).", "Our DFT code, r²SCAN single point with band energies (8 atoms, 5×5×5 k-mesh, bands at 4 k-points): 15 s on 4 vCPUs (AMD EPYC).", "Our DFT code, r²SCAN DFPT Γ-point phonons, permittivity and Born charges with their ground state (8 atoms, 200 k-points, further k-points of its own for the field's response): 75 s on 16 vCPUs (AMD EPYC).", "pydefect, finite-size charge corrections, 10 runs: 2 to 3 s each on 4 vCPUs (AMD EPYC), summing to 23 s.", "Its runs, timed or not, include those on the perfect crystal, and any on an element, but not those behind its hull of competing phases."]}}